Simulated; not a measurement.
{"formula": "Ca3YAl8", "space_group": "P3m1", "property": "Bader charges", "method": {"name": "r²SCAN, with Bader's analysis of the density", "program": "our DFT code", "known_error": "In our tests on over 100 crystals, our DFT code's and VASP's mean charges of an element differed by 0.01 e in the median, and by about 0.3 e at most, in perchlorates, where our DFT code's match a calculation with all the electrons."}, "notes": ["Sites are numbered by element in the order of the structure's list, and are given only where an element's atoms differ by 0.05 e or more.", "A Bader charge is not an oxidation state: in a salt it's usually smaller, and in an alloy it also counts how the atoms share the space.", "Our own script averages the atoms' charges, and gives any maximum of the density on a bond between two like atoms of a non-metal or metalloid to those atoms.", "Electrons between the atoms, as in an electride, count as an atom's unless the density has a maximum there."], "caution": "The crystal's structure or ground state is in some doubt; see the notes after the results.", "values": {"mean_charges_e": {"Ca": 1.26, "Y": 1.42, "Al": -0.65}, "charges_of_unlike_sites_e": {"Al1": -0.61, "Al2": -0.51, "Al3": -0.68, "Al4": -0.68}, "mean_basin_volumes_Å3": {"Ca": 14.4, "Y": 17.9, "Al": 23.8}}, "structure": {"cell": {"a": 5.607, "c": 9.226}, "sites": [["Ca", "1a", 0, 0, 0], ["Ca", "1a", 0, 0, 0.3658], ["Ca", "1b", "1/3", "2/3", 0.4977], ["Y", "1b", "1/3", "2/3", 0.8642], ["Al", "1c", "2/3", "1/3", 0.431], ["Al", "1c", "2/3", "1/3", 0.9325], ["Al", "3d", 0.4969, 0.5031, 0.1792], ["Al", "3d", 0.8356, 0.1644, 0.686]], "relaxed_in": "r²SCAN", "starting_structure": "a calculated one from the Alexandria database"}, "ground_state": {"method": "r²SCAN", "program": "our DFT code", "energy_above_hull_meV_per_atom": 25, "magnetic_order": "none"}, "notes_on_the_results": {"notes": ["The remaining notes are on the crystal's structure and ground state.", "Another structure of this formula, one built by analogy with a form of Ca₃GdAl₈, in space group R3m, lies 17 meV per atom below the crystal."]}, "run_times": {"this_property": ["Our DFT code, r²SCAN single point with Bader charges (12 atoms, 450 k-points): 38 s on 4 vCPUs (Intel Xeon)."]}}